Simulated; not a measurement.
{"formula": "Na7Co2O6", "space_group": "Cc", "property": "band gap", "method": {"name": "HSE06, without phonons or spin–orbit coupling", "program": "dft", "known_error": "In our tests on 44 magnetic insulators of 3d metals, HSE06 missed the measured gap, mostly an edge of absorption, by 0.7 eV on average, and was usually too wide."}, "notes": ["The least direct gap is taken within one spin.", "Coordinates of k are in the reciprocal axes of the conventional cell.", "The remaining notes are on the crystal's structure and ground state.", "r²SCAN+U can choose the wrong magnetic order, or give one to a crystal that really has none.", "With a U, an order of the d orbitals can distort a crystal far more than it really does."], "structure": {"cell": {"a": 14.459, "b": 5.753, "c": 10.585, "beta": 105.13}, "sites": [["Na", "4a", 0, 0.0324, 0], ["Na", "4a", 0.0499, 0.4597, 0.3904], ["Na", "4a", 0.1027, 0.0993, 0.7853], ["Na", "4a", 0.205, 0.1276, 0.5387], ["Na", "4a", 0.2639, 0.4316, 0.943], ["Na", "4a", 0.3257, 0.1394, 0.3439], ["Na", "4a", 0.4369, 0.0944, 0.0955], ["Co", "4a", 0.143, 0.3868, 0.1564], ["Co", "4a", 0.3893, 0.3858, 0.7317], ["O", "4a", 0.09, 0.3178, 0.6037], ["O", "4a", 0.1438, 0.234, 0.9979], ["O", "4a", 0.1732, 0.264, 0.3207], ["O", "4a", 0.3649, 0.2704, 0.5702], ["O", "4a", 0.3855, 0.2264, 0.8747], ["O", "4a", 0.4376, 0.3318, 0.2693]], "relaxed_in": "r²SCAN+U (U = 2.3 eV on Co)", "starting_structure": "a measured one from the Crystallography Open Database"}, "values": {"band_gap_eV": 2.18, "gap_type": "between opposite spins", "valence_top_at": "zone-boundary point k = (0.5, 0.5, 0)", "conduction_bottom_at": "zone-boundary point k = (1, 0, 0)", "least_direct_gap_eV": 2.49, "least_direct_gap_at": "zone-boundary point k = (1, 0, 0)", "sizes_of_the_largest_moments_within_atomic_spheres_μB": {"Co": 2.77, "O": 0.33}}, "ground_state": {"method": "r²SCAN+U", "program": "dft", "energy_above_hull_meV_per_atom": 5, "band_gap_eV": 1.18, "magnetic_order": "ferrimagnetic"}, "notes_on_the_results": {"notes": ["The valence top is in the majority spin, and the conduction bottom in the other.", "The remaining notes are on the crystal's structure and ground state.", "The crystal's relaxation began in space group C2/c with 30 atoms in the primitive cell, and didn't keep that symmetry."]}, "run_times": {"this_property": ["HSE06 single point with band energies (30 atoms, 25 k-points, bands at 5 k-points, spin-polarised): 3.0 min on 16 vCPUs (AMD EPYC)."]}}